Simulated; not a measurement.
{"formula": "Y8Ge3Te5", "space_group": "R-3m", "property": "electric field gradients and quadrupole couplings", "method": {"name": "r²SCAN+rVV10", "program": "dft", "known_error": "In our tests on 74 crystals, 83 quadrupole couplings of various elements lay typically 10% from the measured ones, and within 25% four times in five, though small ones can be far off."}, "notes": ["The gradients are for atoms at rest. Vzz is the tensor's principal value of largest size. A coupling is the size of eQVzz/h, for the isotope's tabulated quadrupole moment Q (Stone, IAEA, INDC(NDS)-0833, 2021). A site's number counts its element's sites in the structure's order.", "Spin–orbit coupling is left out, which can move the gradients at and beside Te. In our tests it moved some heavy elements' by next to nothing, and Bi's in Bi₂Se₃ by over half."], "caution": "Some of these results are doubtful; see the notes after them.", "structure": {"cell": {"a": 8.527, "c": 21.198}, "sites": [["Y", "6c", 0, 0, 0.24], ["Y", "18h", 0.1584, 0.8416, 0.0918], ["Ge", "9d", 0.5, 0, 0.5], ["Te", "3a", 0, 0, 0], ["Te", "3b", 0, 0, 0.5], ["Te", "9e", 0.5, 0, 0]], "relaxed_in": "r²SCAN+rVV10", "starting_structure": "a guess, made by putting other elements into another crystal's structure, and relaxing or resizing it with learned potentials"}, "values": {"sites": {"Y1": {"Vzz_1e21_V_per_m2": 0.4, "asymmetry": 0.0}, "Y2": {"Vzz_1e21_V_per_m2": 2.86, "asymmetry": 0.38}, "Ge": {"Vzz_1e21_V_per_m2": -0.88, "asymmetry": 0.75, "Vzz_axis": "at right angles to c", "isotope": "73Ge", "quadrupole_coupling_size_MHz": 4.19, "highest_NQR_line_MHz": 0.665}, "Te1": {"Vzz_1e21_V_per_m2": 0.97, "asymmetry": 0.0}, "Te2": {"Vzz_1e21_V_per_m2": 0.6, "asymmetry": 0.0}, "Te3": {"Vzz_1e21_V_per_m2": -3.32, "asymmetry": 0.25}}}, "ground_state": {"method": "r²SCAN+rVV10", "program": "dft", "energy_above_hull_meV_per_atom": 0, "magnetic_order": "none"}, "notes_on_the_results": {"notes": ["By Löwdin's projections, Ge's p orbital along the axis of Vzz holds 1.15 electrons, and the two across it 1.16 each on average. These counts move charge from anions to cations, so they compare only between sites with like neighbours, and to about 0.03 electron. In our tests an imbalance of under 0.2 electron followed the gradient poorly.", "At Y1, Y2, Te1, Te2 and Te3, a coarser mesh of k-points may change the gradient by up to a quarter, or by 0.04 × 10²¹ V/m² where it is small."]}, "run_times": {"this_property": ["r²SCAN+rVV10 single point with electric field gradients, 2 runs (16 atoms): 17 s (6×6×6 k-mesh) and 21 s (432 k-points) on 16 vCPUs (AMD EPYC).", "r²SCAN+rVV10 single point (16 atoms, 6×6×6 k-mesh): 22 s on 16 vCPUs (AMD EPYC).", "Together these used 16 vCPU-minutes."]}}